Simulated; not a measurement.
{"formula": "Mn2N", "space_group": "Cmcm", "property": "relaxed structure and formation energy", "method": {"name": "r²SCAN", "program": "dft", "known_error": "On magnetic metals in our tests, it missed measured formation enthalpies by 0.08 eV per atom and volumes by 2% on average. Its competing phases and elements may have used any of our builds. Put on one zero, their energies agreed within 0.13 meV per atom in nine of ten, but about one magnetic run in fifty ended in another state."}, "notes": ["The hull is built from a list of measured and predicted phases of these elements, in the same method. Most of those were relaxed by a learned potential and then loosely by DFT, which in a few left the potential's cell as it was.", "In our tests the cohesive energies of 22 transition metals missed by 0.4 eV per atom on average, and a compound carries its elements' errors in proportion.", "The formation energy is relative to antiferromagnetic δ-Mn (lower in r²SCAN than its usual form) and N₂ molecules.", "r²SCAN can give a metal moments that are too large, or that the real one lacks, and can choose the wrong order.", "r²SCAN's large moments on Mn made several metals' volumes over 5% too large in our tests."], "caution": "Some of these results are doubtful; see the notes after them.", "structure": {"cell": {"a": 2.973, "b": 4.792, "c": 9.333}, "sites": [["Mn", "8f", 0, 0.1882, 0.1165], ["N", "4c", 0, 0.5188, 0.25]], "relaxed_in": "r²SCAN", "before_relaxation": {"source": "a calculated one from the Alexandria database", "space_group": "P6_3/mmc", "cell": {"a": 2.63, "c": 8.854}, "sites": [["Mn", "4f", "1/3", "2/3", 0.6095], ["N", "2c", "1/3", "2/3", 0.25]]}}, "values": {"formation_energy_eV_per_atom": -0.432, "energy_above_hull_meV_per_atom": 61, "cohesive_energy_eV_per_atom": 4.18, "band_gap_eV": 0.0, "states_at_fermi_level_per_eV_per_atom": null, "unenhanced_sommerfeld_coefficient_mJ_per_K2_per_mol_of_atoms": null, "density_g_per_cm3": 6.19, "volume_Å3_per_atom": 11.08, "magnetic_order": "antiferromagnetic", "kind_of_order_is_decided_in_this_method": true, "net_moment_μB_per_formula_unit": 0.0, "dimensions_of_bonding": 3, "is_polar": false, "nearest_neighbours_Å": {"Mn–N": 2.02}, "neighbours": {"Mn": "3 N (1 at 2.02 and 2 at 2.10 Å) and 10 Mn at 2.49 to 2.97 Å", "N": "6 Mn (2 at 2.02 and 4 at 2.10 Å) [NMn₆ trigonal prism]"}, "lowest_mixture_of_other_formulas": [{"formula": "Mn3N2", "space_group": "I4/mmm", "share_of_atoms": 0.667, "formation_energy_eV_per_atom": -0.585, "structure_is_from": "the Materials Project"}, {"formula": "Mn4N", "space_group": "Pm-3m", "share_of_atoms": 0.333, "formation_energy_eV_per_atom": -0.31, "structure_is_from": "the Materials Project"}], "energy_above_that_mixture_meV_per_atom": 61}, "measured": ["Measured on Mn2N (phase not stated): density 6.572 g/cm³ (X-ray density).", "Measured on Mn2N (phase not stated): density 6.51 g/cm³ (X-ray)."], "notes_on_the_results": {"notes": ["A learned potential took the first steps in at least one of the crystal's relaxations, and DFT finished the one that gave this structure. No distortion of lower symmetry was looked for, except any that an order of spins or orbitals brings, so the crystal may be unstable against one.", "The crystal's relaxation began in space group P6_3/mmc with 6 atoms in the primitive cell, and didn't keep that symmetry.", "Another structure of this formula, one built by analogy in space group P4_2/mnm, lies 56 meV per atom below the crystal. That structure has a formation energy of −0.489 eV per atom and 11.4 Å³ per atom, and is listed with 6 atoms in its primitive cell. On its own mesh of k-points, that structure's gap is zero in r²SCAN (a full calculation may find another magnetic order, and a gap that differs by about 1 eV).", "Another structure of this formula, one from the Materials Project in space group Pbcn, lies 24 meV per atom below the crystal.", "It has no gap, as the valence and conduction bands overlap, by at least 0.14 eV.", "Its bands, in r²SCAN, touch or overlap only slightly, and that functional can close a real gap.", "No value is given for the states at the Fermi level or the Sommerfeld coefficient, since the states vary too steeply with energy there for an average to describe them."]}, "run_times": {"relaxation_and_ground_state": ["The learned potential PET-OMat, first guess at the structure, which DFT may not use (6 atoms): 10 s on 4 vCPUs (AMD EPYC).", "r²SCAN single point, 51 runs: from 5 s (6 atoms, 243 k-points, spin-polarised) to 89 s (6 atoms, 480 k-points, spin-polarised, light settings) on 4 vCPUs, summing to 20 min.", "r²SCAN single point, 13 runs (12 atoms, spin-polarised): from 6 s (640 k-points, light settings) to 14 s (728 k-points) on 16 vCPUs (AMD EPYC), summing to 1.9 min.", "r²SCAN relaxation, 18 runs: from 13 s (6 atoms, 980 k-points, spin-polarised, 6 steps) to 1.8 min (12 atoms, 288 k-points, spin-polarised, 8 steps) on 4 vCPUs, summing to 12 min.", "r²SCAN relaxation, 12 runs (spin-polarised): from 8 s (6 atoms, 980 k-points, 8 steps) to 66 s (12 atoms, 300 k-points, 16 steps) on 16 vCPUs, summing to 4.0 min.", "r²SCAN single point, 2 runs (6 atoms, spin-polarised, light settings): 16 s (980 k-points) and 3.5 min (1,125 k-points) on 4 vCPUs (AMD EPYC).", "r²SCAN single point with band energies, 4 runs (12 atoms, 672 k-points, spin-polarised): from 32 s (bands at 14 k-points) to 84 s (bands at 453 k-points) on 4 vCPUs (Intel Xeon), summing to 4.5 min.", "Together these used 4.3 vCPU-hours."]}}